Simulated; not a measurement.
{"formula": "Fe3O2(BO3)", "space_group": "Pbam", "property": "refractive index and optical absorption", "method": {"name": "r²SCAN+U by independent particles, moved to HSE06's gap, without excitons, local fields, phonons or spin–orbit coupling", "program": "dft", "known_error": "We have no test on magnets, and in our tests on 54 other crystals with direct gaps over 1.2 eV, it missed the refractive index measured below the gap by 3% on average."}, "notes": ["Those differ slightly, which adds to the error of any difference between the runs, and can by itself fail a check.", "In a magnet one shift for all transitions is crude, and those within an ion's own shell, which colour many such crystals, are missing. Its magnetic order, with its orbitals, has less symmetry than the given structure, and so adds to any difference between polarisations. Domains, or warmth, would average that part out.", "The onsets share the error of HSE06's gap. In our tests on 44 magnetic insulators of 3d metals, HSE06 missed the measured gap, mostly an edge of absorption, by 0.7 eV on average, and was usually too wide.", "The remaining notes are on the crystal's structure and ground state.", "In our tests on oxides, the gap in r²SCAN with a U missed measured ones by 0.5 eV on average, and was about as often too wide as too narrow.", "r²SCAN+U can choose the wrong magnetic order, or give one to a crystal that really has none."], "caution": "Some of these results are doubtful; see the notes after them.", "values": {"refractive_index_at_long_wavelengths": 2.17, "electronic_permittivity": 4.69, "refractive_index_at_589_nm": 1.84, "refractive_index_at_589_nm_by_polarisation": {"along a": 1.38, "along b": 1.9, "along c": 2.16}, "birefringence_at_long_wavelengths": 0.214, "birefringence_at_589_nm": 0.773, "abbe_number": null, "onset_of_direct_absorption_at_1_per_μm_eV": 1.55, "onset_above_band_gap_eV": 0.0, "onset_of_direct_absorption_at_10_per_μm_eV": 1.8, "direct_absorption_at_589_nm_per_μm": 2.6, "efficiency_of_an_ideal_solar_cell_0.5_μm_thick_by_direct_absorption_percent": 26.4}, "structure": {"cell": {"a": 9.513, "b": 12.316, "c": 3.08}, "sites": [["Fe", "2a", 0, 0, 0], ["Fe", "2d", 0, 0.5, 0.5], ["Fe", "4g", 0.2444, 0.387, 0], ["Fe", "4h", -0.0018, 0.2261, 0.5], ["B", "4g", 0.2349, 0.638, 0], ["O", "4g", 0.1209, 0.1383, 0], ["O", "4g", 0.1598, 0.542, 0], ["O", "4g", 0.1628, 0.7352, 0], ["O", "4h", 0.1174, 0.918, 0.5], ["O", "4h", 0.1105, 0.3595, 0.5]], "relaxed_in": "r²SCAN+U (U = 2.5 eV on Fe)", "starting_structure": "a measured one from the Crystallography Open Database"}, "ground_state": {"method": "r²SCAN+U", "program": "dft", "energy_above_hull_meV_per_atom": 0, "magnetic_order": "antiferromagnetic"}, "notes_on_the_results": {"notes": ["Every transition is moved up by 0.44 eV, which makes the least direct gap 1.55 eV, as in HSE06. That is also its band gap.", "The transition across r²SCAN+U's least direct gap is weak: its Kane energy 2|p|²/m is 0.02 eV, as a mean over polarisations (0.04 along a, 0.02 along b and 0.00 along c). Several states lie at each end, and the Kane energy is summed over those at one end. The first transition at that point whose mean Kane energy is 1 eV or more lies 2.97 eV higher.", "Some polarisation reaches 1 per μm at 1.55 eV, and at 1.97 eV all of them do, a spread of 0.42 eV. By axis, it is first reached at 1.55 eV along a, 1.55 eV along b and 1.97 eV along c.", "Up to 9 eV, the mean ε₂, smoothed, has 5 peaks, of which the lowest in energy and the most prominent are 3.5 at 1.9 eV, 1.3 at 2.9 eV, 3.0 at 4.5 eV and 3.1 at 7.4 eV.", "Light of 589 nm lies above the direct gap, so the index there is the real part of a complex one, which we haven't tested and which can change fast with the wavelength. The mean index rises by 0.1249 from 656 to 486 nm, for an Abbe number of 6.8, which doesn't count, since the crystal absorbs at or near those wavelengths.", "Sunlight (AM1.5G) offers 27.2 mA/cm² above the band gap of 1.55 eV, of which a film 500 nm thick on a mirror, with no reflection at its front, absorbs 23.0. With only the radiative loss of a perfect absorber with that gap, a film's efficiency would be 26.4%.", "The remaining notes are on the crystal's structure and ground state.", "The lowest calculated mixture of competing phases rests on the fitted energy of Fe, with which that metal's compounds are usually off by 0.1 eV for each of its atoms, and seldom by over 0.3. Alloys and other metal-rich compounds of Fe are left out in r²SCAN+U, and one of them might lower the mixture.", "In its magnetic order, a distortion shifts atoms by up to 0.03 Å, which is averaged out in the structure that is given."]}, "run_times": {"this_property": ["HSE06 single point (72 atoms, 8 k-points, spin-polarised): 2.3 min on 32 vCPUs (AMD EPYC).", "PBEsol+U single point, 2 runs (72 atoms, 4 k-points, spin-polarised): 33 to 62 s each on 4 vCPUs (AMD EPYC).", "PBEsol+U search for the lowest filling of the orbitals (72 atoms, 4 k-points, spin-polarised, light settings): 3.1 min on 16 vCPUs (AMD EPYC).", "HSE06 single point (72 atoms, 8 k-points, spin-polarised): 19 min on 32 vCPUs (AMD EPYC).", "r²SCAN+U single point with independent-particle optics (72 atoms, 48 k-points, 294 empty bands, spin-polarised): 79 min on 32 vCPUs (AMD EPYC).", "r²SCAN+U single point with independent-particle optics (72 atoms, 48 k-points, 1 k-point for the optics, 206 empty bands, spin-polarised): 14 min on 16 vCPUs (AMD EPYC).", "Together these used 58 vCPU-hours."]}}